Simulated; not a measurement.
{"property": "hyperfine couplings of a paramagnetic defect, as ESR and ENDOR would see them", "host": "wurtzite AlN", "formula": "AlN", "defect": "Sr on a site of Al", "symbol": "Sr_Al", "charge": 1, "spin_S": "1", "method": "Every coupling is calculated by DFT, and not measured, in the plane-wave PAW program VASP 6.6.1 (a patched build), with the tensors as in Szász, Hornos, Marsman and Gali (Phys. Rev. B 88, 075202). Each is under its method's name: the screened hybrid HSE06; DD-PBE0, an unscreened hybrid with a share of 1/ε∞ = 0.236 of exact exchange (with ε∞ from r²SCAN in our DFT code); the meta-GGA r²SCAN; or the GGA PBEsol. With less exact exchange a trapped carrier tends to spread further. The cell has 160 sites, on r²SCAN's lattice from our DFT code, with the Γ point alone, a cutoff of 400 eV and the PAW files Al_GW, N and Sr_sv_GW. The starting structure and the spin came from an earlier search over sites, shapes and spins, in r²SCAN and HSE06 in our DFT code. HSE06 relaxed it at that spin, aiming at forces under 0.05 eV/Å. Each method was then made self-consistent at that one structure and spin, from HSE06's orbitals. To show the one k-point's error, which is probably smaller in the hybrids, PBEsol was also run on a 2×2×2 Monkhorst–Pack mesh. The contact term includes VASP's perturbative term for the core's polarisation at N, which VASP finds with a GGA's potential in every method. It leaves out the frozen core's polarisation at Al and Sr. No zero-field splitting is given, since this method can't give one for spins on heavier atoms or on separate anions. The calculation is scalar-relativistic, with no spin–orbit coupling, and so has no g shift and no orbital term. It has no vibrations either. Nuclear spins, moments and abundances are from EasySpin's table, after Stone (IAEA INDC(NDS)-0658 and 0650).", "lab_check": "For nuclei other than transition-metal guests' own, the method passed its check against 73 measured couplings of 45 centres: HSE06's median error in a coupling's size was 7%, with 65 within 30%. DD-PBE0's was 7%, r²SCAN's 10% and PBEsol's 19%. HSE06's median error in 16 measured quadrupole couplings' sizes was 8%, and 58 of 71 centres had the point group of their source's model. Signs weren't checked, and many of the measured values were read from abstracts or from others' tables. Another 8 measured centres have no finished calculation.", "known_error": "In tests in HSE06 on a few centres, the largest coupling of the atom with the most spin changed by up to 7% in a cell twice as large (5 centres, in SiC, AlN, Si₃N₄ and HfO₂), by up to 3% with a higher cutoff and finer grids (9 centres), and by under 1% when relaxed further (10). In the first two of those tests, weaker couplings changed by up to 11% and 6%. All of those were at the Γ point. For five more centres in smaller cells of InGaZnO₄, In₂O₃ and ZnO, three of them at a mean-value point, the higher cutoff and finer grids changed none by over 4%. In narrower gaps the spin reaches further, and the errors are larger: for Se⁺ in Si, in PBEsol, 512 sites on a mesh changed the nearest Si's coupling by about 20%, and a weaker one by over a factor of two. Each PAW file was tested on a few small radicals or free ions, against all-electron X2C in PySCF in the same functional, with the coupling's operator by our own code. Each isotope below has VASP's error in a for the worst test with s-like spin, and for the worst with pure p or d spin, whose a comes from polarisation alone, where there was such a test. Those errors are percentages of the all-electron HSE06 value, and a positive one lies on the side away from zero. With p or d spin, much of r²SCAN's and PBEsol's difference from HSE06 in a is this error in the core's treatment, so b and the atoms' spins compare the functionals more fairly. The field gradients weren't tested in that way. Quadrupole couplings of B, Zn, Ga, Ge and In may be somewhat off. Searching 47 defects again, with three times the random moves, found a state that was over 0.1 eV lower at 5 of their 154 stable charges (3%), all in oxides.", "definitions": "Couplings are for H = S·A·I, with the state's whole spin S, and include the sign of the isotope's magnetic moment. The isotropic part a is the contact term. The axial part b is half of the dipolar principal value of largest size, so an axial tensor has a + 2b along its axis and a − b across it. At g = 2, 28.0 MHz splits a line by 1 mT. Vzz is the electric field gradient's principal value of largest size, and η is |Vxx − Vyy|/|Vzz|. In the methods other than HSE06, b and Vzz are from the principal values whose axes lie nearest to HSE06's. An atom's spin is the net spin, in electrons, of all the space that is nearer to it than to any other atom, so a vacancy's is shared among its neighbours. The parts by angular momentum are those within its PAW sphere, which misses much of a diffuse orbital and can take in some of a neighbour's. Places are in Å from the defect's middle. They and the axes are in the Cartesian frame of the primitive cell below. A small v is a vacancy.", "notes": ["The quadrupole coupling of Al may be somewhat too small, through its PAW file."], "structure_in_HSE06": {"in_words": "One Sr lies on a 4-fold site of Al, with 5 N at 2.28 to 2.90 Å.", "atoms_as_element_x_y_z_spin": ["Sr 0.00 0.00 0.00 0.11", "N -1.90 -1.11 -0.58 0.03", "N 1.84 -1.20 -0.66 0.77", "N -0.12 2.20 -0.66 0.77", "N -0.11 -0.07 2.32 0.01"]}, "spin_on_all_atoms_by_element": {"HSE06": {"Al": -0.01, "N": 1.9, "Sr": 0.11}, "DD-PBE0": {"Al": 0.0, "N": 1.9, "Sr": 0.11}, "r²SCAN": {"Al": -0.01, "N": 1.9, "Sr": 0.1}, "PBEsol": {"Al": 0.03, "N": 1.86, "Sr": 0.11}, "PBEsol on the mesh": {"Al": 0.03, "N": 1.86, "Sr": 0.1}}, "isotopes": {"⁸⁷Sr": {"I": "9/2", "γ/2π_MHz/T": -1.851, "Q_barn": 0.305, "natural_abundance_percent": 7.0, "tests_on_radicals": {"with s-like spin": {"all_electron_a_in_HSE06_MHz": -405, "VASP's_error_percent": {"HSE06": -2, "r²SCAN": 24, "PBEsol": -1}}, "VASP's_error_in_b_in_HSE06_percent": 8}}, "¹⁴N": {"I": "1", "γ/2π_MHz/T": 3.078, "Q_barn": 0.02044, "natural_abundance_percent": 99.632, "tests_on_radicals": {"with s-like spin": {"all_electron_a_in_HSE06_MHz": 127, "VASP's_error_percent": {"HSE06": 2, "r²SCAN": 13, "PBEsol": 5}}, "with pure p spin": {"all_electron_a_in_HSE06_MHz": 26.2, "VASP's_error_percent": {"HSE06": 6, "r²SCAN": 67, "PBEsol": 22}}, "VASP's_error_in_b_in_HSE06_percent": 3}}, "²⁷Al": {"I": "5/2", "γ/2π_MHz/T": 11.103, "Q_barn": 0.1466, "natural_abundance_percent": 100.0, "tests_on_radicals": {"with s-like spin": {"all_electron_a_in_HSE06_MHz": 640, "VASP's_error_percent": {"HSE06": -1, "r²SCAN": -5, "PBEsol": 0}}, "with pure p spin": {"all_electron_a_in_HSE06_MHz": -118, "VASP's_error_percent": {"HSE06": 4, "r²SCAN": 11, "PBEsol": -4}}, "VASP's_error_in_b_in_HSE06_percent": 0}}}, "about_the_shells": "No symmetry was imposed on the runs. The approximate point group has those of the crystal's operations that keep the nearby atoms within 0.07 Å (0.2 Å in a flexible network, if its bonds match), and the main spins and their couplings within 15%, in HSE06 or on a mesh if one was run. Spins and tensors are averaged over it, since the supercell and its k-point often have less symmetry than the defect. Where they split like nuclei by more than that, the group found is too low. A shell is the nuclei of one element that lie about as far from the defect's middle and whose principal values match within about 5% of the largest, by symmetry or by chance. Its values are their mean, and its place, neighbours and axis are those of one of them. Only the defect's own atoms, those with the most spin and the most strongly coupled are given, and none that lies nearly as close to the defect's image in the next cell. The values are for one frozen structure, whose spin can be gathered on fewer atoms than ESR finds. A real centre that hops or tunnels between like distortions shows their average, and one on another of the host's sites may differ.", "approximate_point_group": "Cs", "shells": [{"nucleus": "⁸⁷Sr", "count": 1, "role": "the defect's own", "place_Å": "0.00 0.00 0.00", "from_the_nearest_atom_with_the_most_spin_Å": 2.3, "neighbours": "5 N at 2.28 to 2.90 Å", "spin_on_each_atom": {"HSE06": 0.106, "DD-PBE0": 0.106, "r²SCAN": 0.104, "PBEsol": 0.106, "PBEsol on the mesh": 0.104}, "spin_in_its_sphere_in_HSE06": {"s": 0.021, "p": 0.044, "d": 0.099, "f": 0.01}, "isotropic_a_MHz": {"HSE06": -26.5, "DD-PBE0": -25.7, "r²SCAN": -16.6, "PBEsol": 14.1, "PBEsol on the mesh": 11.3}, "axial_b_MHz": {"HSE06": -6.19, "DD-PBE0": -6.19, "r²SCAN": -5.54, "PBEsol": -4.66, "PBEsol on the mesh": -4.78}, "principal_values_in_HSE06_MHz": [-38.9, -26.4, -14.3], "quadrupole_coupling_eQVzz/h_MHz": {"HSE06": -73.4, "DD-PBE0": -73.5, "r²SCAN": -73.1, "PBEsol": -69.7, "PBEsol on the mesh": -66.5}, "η_in_HSE06": 0.83}, {"nucleus": "¹⁴N", "count": 2, "role": "the one with the most spin in HSE06", "place_Å": "1.84 -1.20 -0.66", "neighbours": "3 Al at 1.90 to 1.94 Å and 1 Sr at 2.30 Å", "spin_on_each_atom": {"HSE06": 0.767, "DD-PBE0": 0.765, "r²SCAN": 0.709, "PBEsol": 0.563, "PBEsol on the mesh": 0.565}, "spin_in_its_sphere_in_HSE06": {"s": 0.018, "p": 0.504}, "isotropic_a_MHz": {"HSE06": 12.4, "DD-PBE0": 12.0, "r²SCAN": 21.9, "PBEsol": 7.78, "PBEsol on the mesh": 7.75}, "core's_part_of_a_in_HSE06_MHz": -18.2, "axial_b_MHz": {"HSE06": 18.2, "DD-PBE0": 18.1, "r²SCAN": 17.1, "PBEsol": 13.0, "PBEsol on the mesh": 13.0}, "principal_values_in_HSE06_MHz": [48.7, -5.94, -5.69], "axis_of_b_in_HSE06": "0.81 -0.49 -0.31", "quadrupole_coupling_eQVzz/h_MHz": {"HSE06": 5.07, "DD-PBE0": 5.06, "r²SCAN": 4.55, "PBEsol": 3.23, "PBEsol on the mesh": 3.23}, "η_in_HSE06": 0.03}, {"nucleus": "²⁷Al", "count": 4, "place_Å": "1.53 2.75 0.13", "from_the_nearest_atom_with_the_most_spin_Å": 1.9, "neighbours": "4 N at 1.85 to 1.90 Å", "spin_on_each_atom": {"HSE06": -0.005, "DD-PBE0": -0.005, "r²SCAN": -0.006, "PBEsol": -0.002, "PBEsol on the mesh": -0.002}, "spin_in_its_sphere_in_HSE06": {"s": -0.003, "p": -0.006, "d": 0.003}, "isotropic_a_MHz": {"HSE06": -13.2, "DD-PBE0": -13.1, "r²SCAN": -12.4, "PBEsol": -8.67, "PBEsol on the mesh": -9.03}, "axial_b_MHz": {"HSE06": 0.39, "DD-PBE0": 0.39, "r²SCAN": 0.26, "PBEsol": 0.26, "PBEsol on the mesh": 0.26}, "principal_values_in_HSE06_MHz": [-13.7, -13.5, -12.4], "axis_of_b_in_HSE06": "0.86 0.31 0.41", "quadrupole_coupling_eQVzz/h_MHz": {"HSE06": 6.55, "DD-PBE0": 6.54, "r²SCAN": 5.84, "PBEsol": 5.15, "PBEsol on the mesh": 5.14}, "η_in_HSE06": 0.81}, {"nucleus": "²⁷Al", "count": 2, "place_Å": "1.51 -1.01 -2.56", "from_the_nearest_atom_with_the_most_spin_Å": 1.94, "neighbours": "4 N at 1.85 to 1.94 Å", "spin_on_each_atom": {"HSE06": -0.001, "DD-PBE0": -0.001, "r²SCAN": -0.002, "PBEsol": 0.002, "PBEsol on the mesh": 0.002}, "spin_in_its_sphere_in_HSE06": {"s": -0.002, "p": -0.005, "d": 0.003}, "isotropic_a_MHz": {"HSE06": -10.1, "DD-PBE0": -10.1, "r²SCAN": -9.92, "PBEsol": -6.86, "PBEsol on the mesh": -6.84}, "axial_b_MHz": {"HSE06": 0.4, "DD-PBE0": 0.4, "r²SCAN": 0.29, "PBEsol": 0.28, "PBEsol on the mesh": 0.29}, "principal_values_in_HSE06_MHz": [-10.7, -10.4, -9.34], "axis_of_b_in_HSE06": "0.41 -0.22 0.88", "quadrupole_coupling_eQVzz/h_MHz": {"HSE06": 9.4, "DD-PBE0": 9.39, "r²SCAN": 8.7, "PBEsol": 7.97, "PBEsol on the mesh": 7.95}, "η_in_HSE06": 0.56}, {"nucleus": "¹⁴N", "count": 2, "place_Å": "3.03 -3.70 -0.50", "from_the_nearest_atom_with_the_most_spin_Å": 2.77, "neighbours": "4 Al at 1.86 to 1.91 Å", "spin_on_each_atom": {"HSE06": 0.057, "DD-PBE0": 0.058, "r²SCAN": 0.063, "PBEsol": 0.067, "PBEsol on the mesh": 0.066}, "spin_in_its_sphere_in_HSE06": {"s": 0.003, "p": 0.043}, "isotropic_a_MHz": {"HSE06": 2.19, "DD-PBE0": 2.15, "r²SCAN": 2.71, "PBEsol": 1.26, "PBEsol on the mesh": 1.3}, "core's_part_of_a_in_HSE06_MHz": -1.56, "axial_b_MHz": {"HSE06": 1.66, "DD-PBE0": 1.66, "r²SCAN": 1.81, "PBEsol": 1.77, "PBEsol on the mesh": 1.75}, "principal_values_in_HSE06_MHz": [5.51, 0.54, 0.54], "axis_of_b_in_HSE06": "-0.42 0.90 -0.06", "quadrupole_coupling_eQVzz/h_MHz": {"HSE06": -0.08, "DD-PBE0": -0.08, "r²SCAN": -0.09, "PBEsol": -0.08, "PBEsol on the mesh": -0.09}}, {"nucleus": "¹⁴N", "count": 2, "place_Å": "1.46 4.48 -0.50", "from_the_nearest_atom_with_the_most_spin_Å": 2.78, "neighbours": "4 Al at 1.85 to 1.90 Å", "spin_on_each_atom": {"HSE06": 0.053, "DD-PBE0": 0.053, "r²SCAN": 0.058, "PBEsol": 0.064, "PBEsol on the mesh": 0.061}, "spin_in_its_sphere_in_HSE06": {"s": 0.002, "p": 0.04}, "isotropic_a_MHz": {"HSE06": 1.81, "DD-PBE0": 1.76, "r²SCAN": 2.27, "PBEsol": 1.03, "PBEsol on the mesh": 1.06}, "core's_part_of_a_in_HSE06_MHz": -1.46, "axial_b_MHz": {"HSE06": 1.56, "DD-PBE0": 1.56, "r²SCAN": 1.71, "PBEsol": 1.73, "PBEsol on the mesh": 1.66}, "principal_values_in_HSE06_MHz": [4.92, 0.26, 0.24], "axis_of_b_in_HSE06": "0.57 0.82 0.07", "quadrupole_coupling_eQVzz/h_MHz": {"HSE06": 0.11, "DD-PBE0": 0.11, "r²SCAN": 0.1, "PBEsol": 0.06, "PBEsol on the mesh": 0.08}, "η_in_HSE06": 0.99}, {"nucleus": "²⁷Al", "count": 2, "place_Å": "3.01 -5.48 0.10", "from_the_nearest_atom_with_the_most_spin_Å": 4.5, "neighbours": "4 N at 1.87 to 1.90 Å", "spin_on_each_atom": {"HSE06": 0.005, "DD-PBE0": 0.005, "r²SCAN": 0.006, "PBEsol": 0.006, "PBEsol on the mesh": 0.006}, "spin_in_its_sphere_in_HSE06": {"s": 0.001, "p": 0.004, "d": 0.001}, "isotropic_a_MHz": {"HSE06": 2.56, "DD-PBE0": 2.68, "r²SCAN": 2.76, "PBEsol": 1.96, "PBEsol on the mesh": 2.06}, "axial_b_MHz": {"HSE06": 0.88, "DD-PBE0": 0.89, "r²SCAN": 0.94, "PBEsol": 0.94, "PBEsol on the mesh": 0.95}, "principal_values_in_HSE06_MHz": [4.31, 1.69, 1.67], "axis_of_b_in_HSE06": "0.02 0.94 -0.35", "quadrupole_coupling_eQVzz/h_MHz": {"HSE06": -2.18, "DD-PBE0": -2.19, "r²SCAN": -2.11, "PBEsol": -2.01, "PBEsol on the mesh": -1.97}, "η_in_HSE06": 0.67}, {"nucleus": "²⁷Al", "count": 2, "place_Å": "3.02 5.34 0.10", "from_the_nearest_atom_with_the_most_spin_Å": 4.51, "neighbours": "4 N at 1.87 to 1.90 Å", "spin_on_each_atom": {"HSE06": 0.005, "DD-PBE0": 0.005, "r²SCAN": 0.005, "PBEsol": 0.006, "PBEsol on the mesh": 0.006}, "spin_in_its_sphere_in_HSE06": {"p": 0.003, "d": 0.002}, "isotropic_a_MHz": {"HSE06": 1.85, "DD-PBE0": 1.93, "r²SCAN": 1.55, "PBEsol": 0.18, "PBEsol on the mesh": 1.18}, "axial_b_MHz": {"HSE06": 0.8, "DD-PBE0": 0.81, "r²SCAN": 0.87, "PBEsol": 0.94, "PBEsol on the mesh": 0.86}, "principal_values_in_HSE06_MHz": [3.45, 1.1, 0.99], "axis_of_b_in_HSE06": "0.79 0.51 0.33", "quadrupole_coupling_eQVzz/h_MHz": {"HSE06": -2.68, "DD-PBE0": -2.68, "r²SCAN": -2.53, "PBEsol": -2.37, "PBEsol on the mesh": -2.36}, "η_in_HSE06": 0.63}], "agreement_between_methods": {"about": "Each is against HSE06. The overlap is 1 − Σ|s − s′|/Σ(|s| + |s′|) over all atoms, and is 1 where their spins are the same. The counts and the mean are over the shells above that have a principal value of 5 MHz or more in HSE06, and the mean is of the changes' sizes, in the principal value whose axis lies nearest to that of HSE06's largest. DD-PBE0 has nearly HSE06's share of exact exchange in this host, so their agreement is little test.", "DD-PBE0": {"overlap_of_the_atoms'_spins": 1.0, "shells_with_the_same_sign_of_a": "5 of 5", "same_strongest_shell": true, "mean_change_in_the_largest_principal_value_percent": 1}, "r²SCAN": {"overlap_of_the_atoms'_spins": 0.94, "shells_with_the_same_sign_of_a": "5 of 5", "same_strongest_shell": true, "mean_change_in_the_largest_principal_value_percent": 14}, "PBEsol": {"overlap_of_the_atoms'_spins": 0.8, "shells_with_the_same_sign_of_a": "4 of 5", "same_strongest_shell": true, "mean_change_in_the_largest_principal_value_percent": 45}}, "host_crystal": {"space_group": "P6_3mc", "primitive_cell_Å": ["3.1071 0.0000 0.0000", "-1.5536 2.6908 0.0000", "0.0000 0.0000 4.9789"], "supercell_matrix": [[-4, 0, 0], [1, -2, 2], [2, 5, 0]], "nearest_image_Å": 12.4}, "run_times": ["a rough start in PBEsol or PBEsol+U, an HSE06 relaxation, and the couplings in HSE06 and then in the three other methods, and in PBEsol on a mesh, in VASP (160 atoms): 2,893 s on 16 vCPUs (AMD EPYC)."]}